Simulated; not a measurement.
{"formula": "BaCa2(AsO4)2", "space_group": "R-3", "property": "band gap", "method": {"name": "HSE06, without phonons or spin–orbit coupling, but for the values that name the coupling", "program": "dft"}, "notes": ["Coordinates of k are in the reciprocal axes of the conventional cell."], "values": {"band_gap_eV": 5.99, "gap_type": "indirect", "valence_top_at": "zone-boundary point k = (0, 0, 1.5)", "conduction_bottom_at": "Γ", "least_direct_gap_eV": 6.09, "least_direct_gap_at": "Γ", "band_gap_with_spin_orbit_eV": 5.98}, "structure": {"cell": {"a": 5.529, "c": 19.916}, "sites": [["Ba", "3a", 0, 0, 0], ["Ca", "6c", 0, 0, 0.2009], ["As", "6c", 0, 0, 0.4111], ["O", "6c", 0, 0, 0.3266], ["O", "18f", 0.0118, 0.4243, 0.227]], "relaxed_in": "r²SCAN", "starting_structure": "a calculated one, made by putting other elements into a structure from the Materials Project or the Crystallography Open Database and relaxing it with the learned potential PET-OMat"}, "ground_state": {"method": "r²SCAN", "program": "dft", "energy_above_hull_meV_per_atom": 19, "band_gap_eV": 4.84, "magnetic_order": "none"}, "notes_on_the_results": {"notes": ["The gap with spin–orbit coupling is HSE06's, less the 0.01 eV that the coupling takes from the gap in r²SCAN on this structure."], "on_the_method": {"known_error": "In our tests on crystals other than halides to which it gave 4 to 6 eV, HSE06 missed 14 measured band gaps by 0.4 eV on average, nearly always too narrow, and 28 edges of absorption by as much, either way."}}, "run_times": {"this_property": ["HSE06 single point (13 atoms, 32 k-points): 9 s on 16 vCPUs (AMD EPYC).", "r²SCAN+SOC single point with band energies (13 atoms, 4×4×4 k-mesh, with a search for the band edges over many further k-points): 11 s on 16 vCPUs (AMD EPYC).", "Together these used 5.3 vCPU-minutes.", "Of these, the runs added for a study of the band edges with spin–orbit coupling (methods run: r²SCAN+SOC) used 2.9 vCPU-minutes.", "A calculation may also rest on runs that weren't added for it."]}}